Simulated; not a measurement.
{"formula": "Fe2Co", "space_group": "P4/mmm", "property": "plasma frequency and Fermi velocity", "method": {"name": "r²SCAN", "program": "The DFT code and BoltzTraP2 26.3.1", "known_error": "In our tests on 28 metals, its plasma frequencies missed the measured ones by 13% in the median and were mostly too high, most of all in the magnets Fe and FeSn, at 1.7 and 2.6 times the measured."}, "notes": ["BoltzTraP2 interpolated the bands from 1734 irreducible k-points. The sums over the Fermi surface are at 300 K, without spin–orbit coupling. The plasma frequency is Drude's, unscreened. All electrons are taken to have one mean free path λ, which isn't calculated. Correlations that make electrons heavier are left out.", "These are the figures of the magnetic order that is given, and can change much with that order.", "The remaining notes are on the crystal's structure and ground state.", "r²SCAN puts the magnetic metals Cr, Fe and Co too low in energy beside many of their compounds, so one that has been made can seem unstable, most of all where that element is among its competing phases.", "r²SCAN can give a metal moments that are too large, or that the real one lacks, and can choose the wrong order."], "values": {"plasma_frequency_eV": 6.34, "rms_fermi_velocity_1e5_m_per_s": 6.84, "resistivity_times_mean_free_path_1e-16_ohm_m2": 11.0, "lowest_plasma_frequency_eV": 6.33, "highest_plasma_frequency_eV": 6.35, "resistivity_times_mean_free_path_along_best_axis_1e-16_ohm_m2": 10.5, "resistivity_times_mean_free_path_along_worst_axis_1e-16_ohm_m2": 12.0, "spin_polarisation_of_current_percent": 81}, "structure": {"cell": {"a": 2.834, "c": 8.585}, "sites": [["Fe", "1a", 0, 0, 0], ["Fe", "1d", 0.5, 0.5, 0.5], ["Fe", "2g", 0, 0, 0.3295], ["Co", "2h", 0.5, 0.5, 0.1644]], "relaxed_in": "r²SCAN", "starting_structure": "a calculated one from the Alexandria database"}, "ground_state": {"method": "r²SCAN", "program": "dft", "energy_above_hull_meV_per_atom": 1, "magnetic_order": "ferromagnetic"}, "notes_on_the_results": {"notes": ["The plasma frequency is 6.33 eV in the ab plane and 6.35 along c, with a root mean square of 6.34.", "The resistivity times λ is 10.5 × 10⁻¹⁶ Ω m² in the ab plane and 12.0 along c, with a harmonic mean of 11.0.", "The mean plasma frequency is 6.03 eV for the majority spin and 1.95 eV for the minority spin, which add in squares. In these sums the two spins have 0.13 and 0.25 states per eV and atom, with root-mean-square velocities of 11.0 and 2.62 × 10⁵ m/s. With one relaxation time, the current's spin polarisation is 81%, in favour of the majority spin."]}, "run_times": {"this_property": ["r²SCAN single point with band energies (6 atoms, 1,152 k-points, bands at 115 k-points, spin-polarised): 2.9 min on 4 vCPUs (Intel Xeon).", "r²SCAN single point with band energies, 10 runs (6 atoms, 1,152 k-points, spin-polarised): from 13 s (bands at 433 k-points) to 26 s (bands at 338 k-points) on 16 vCPUs (Intel Xeon), summing to 3.5 min.", "BoltzTraP2, band interpolation and Boltzmann transport, 4 runs (6 atoms, 12 bands): from 26 s (115 irreducible k-points) to 58 s (1,734 irreducible k-points) on 4 vCPUs (AMD EPYC), summing to 2.5 min.", "Together these used 77 vCPU-minutes."]}}